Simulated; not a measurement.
{"formula": "V3Ni12Al", "space_group": "P-6m2", "property": "magnetic ground state among collinear orders", "method": {"name": "r²SCAN", "program": "dft", "known_error": "On metals of V to Ni other than oxides and halides in our tests, it told rightly whether a magnet has a net moment or is an antiferromagnet in 82 of 96, made strong magnets' net moments 14% too large on average, and gave moments to 13 of 22 that have no magnetic order. Its competing phases and elements may have used any of our builds. Put on one zero, their energies agreed within 0.13 meV per atom in nine of ten, but about one magnetic run in fifty ended in another state."}, "notes": ["The moments are spins alone, and a site's is that within a sphere whose radius is about 0.4 of its atom's shortest bond.", "A label such as V1 counts that element's sites, in the structure's order.", "The polarisation is averaged over about 0.1 eV.", "Moments that are too large can reverse the polarisation's sign, as they do in iron.", "In our tests r²SCAN made most magnetic metals' net moments too large, a few by over half. A weak moment can be several times too large, and even a large one may not be real."], "caution": "Some of these results are doubtful; see the notes after them.", "values": {"magnetic_order": "ferromagnetic", "kind_of_order_is_decided_in_this_method": true, "net_moment_μB_per_formula_unit": 1.46, "magnetisation_T": 0.098, "site_moments_μB": {"V1": 0.09, "V2": 0.59, "Ni1": 0.04, "Ni2": 0.03}, "spin_polarisation_at_fermi_level_percent": 27, "list_of_orders": [{"order": "parallel spins", "energy_meV_per_magnetic_atom": 0}, {"order": "spins opposed in all of the V2–V2 pairs at 4.06 Å, none at 4.08 Å and none at 4.97 Å", "energy_meV_per_magnetic_atom": 11.8}, {"order": "spins opposed in none of the V2–V2 pairs at 4.06 Å, all at 4.08 Å and none at 4.97 Å", "energy_meV_per_magnetic_atom": 12.4}, {"order": "spins opposed in all of the V2–V2 pairs at 4.06 Å, all at 4.08 Å and none at 4.97 Å", "energy_meV_per_magnetic_atom": 21}]}, "structure": {"cell": {"a": 4.97, "c": 8.142}, "sites": [["V", "1a", 0, 0, 0], ["V", "2h", "1/3", "2/3", 0.2509], ["Ni", "3j", 0.5017, 0.4983, 0], ["Ni", "3k", 0.165, 0.835, 0.5], ["Ni", "6n", 0.8351, 0.1649, 0.2473], ["Al", "1f", "2/3", "1/3", 0.5]], "relaxed_in": "r²SCAN", "starting_structure": "a calculated one, made by putting other elements into a structure from the Materials Project or the Crystallography Open Database and relaxing it with the learned potential PET-OMat"}, "ground_state": {"method": "r²SCAN", "program": "dft", "energy_above_hull_meV_per_atom": 13}, "notes_on_the_results": {"notes": ["By their coarse meshes of k-points, the list's energies can be several meV off.", "This is the lowest state found from nine collinear starts. The list's distances and energies, per magnetic atom, are from rougher runs with fewer k-points, on the structure relaxed from parallel spins. With the full k-points, and relaxed only where that promised a gain, the best other state of short period (spins opposed in all of the pairs at 4.06 Å, all at 4.08 Å and none at 4.97 Å) lies 22 meV per magnetic atom higher. An order that turns over less often, as with two layers up and two down, or unevenly, as with one spin in four, lies closer to parallel spins, at +11.1 meV per magnetic atom with the full k-points, but isn't counted as the best other state. At least one more order whose period is longer than the shortest in its direction lies closer too, and isn't counted either. The list leaves out further states, from +22 up. The atoms that count as magnetic here are 2/3 of the V."]}}